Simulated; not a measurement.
{"film": "hydrogenated amorphous silicon carbide (SiC:H) with 42% H", "gas": "HF", "bond": "Si–C", "reaction": "Si–C + HF → Si–F + H–C", "method": "Plane-wave PAW DFT in VASP 6.6.1, at Γ, in fixed periodic cells with one molecule and no spin. The learned potential PET-MAD, with D3(BJ), proposed paths from each bond's roomiest sides, chose the bonds that DFT repeats, and chose the optimiser's steps. r²SCAN+rVV10 converged every minimum and saddle on its own forces at 400 eV, and relaxed down both sides of each saddle. Vibrations, and the energies that an outcome or a doubt quotes, are also at those settings. The other energies are single points at those structures, at 600 eV and with harder PAW datasets for most non-metals, in r²SCAN+rVV10, r²SCAN, rev-vdW-DF2 and PBE0-D3(BJ), of which the last three may prefer other structures. The top and the products were also tried as a triplet and with opposed spins, in r²SCAN+rVV10.", "cells": "The film is modelled by 5 periodic cells, with no surface, which were chosen from 12 for a low energy and a wide gap. Each was built from chosen groups, with no dangling bond, by Wooten, Winer and Weaire's bond switching on our own rough springs, at a chosen 1.95 g/cm³, so its chemistry is assumed, and a deposited film has more defects. The learned potential PET-MAD-S 1.6 then relaxed each, with or without a brief anneal, and kept whichever of 70 or more local disturbances lowered it, and r²SCAN+rVV10 relaxed it to zero stress. This record uses 3 of them, with their atoms relaxed again in VASP.", "atoms_in_a_cell": {"Si": 40, "C": 44, "H": 60}, "check_against_measurements": "These reactions missed our check against the literature, which is thin, and covers only H₂O and H₂ at Si–O, Ge–O, Si–Si and Si–N. With zero-point energies, r²SCAN+rVV10's lowest energies of reaction were 0.5 to 1.6 eV under four measured enthalpies, in silica, a sodium silicate and amorphous silicon, with one sign right. That mean error of 1.1 eV, or 530% of their size, misses both our first mark of 35% and the looser 0.3 eV that replaced it. Looking afterwards, we found each measured value between our lowest and typical ones, so these quickly made cells' most strained bonds are probably weaker than those that such measurements see. Only two of three measured orders were right, as H₂ came out harder to free from silicon than from its nitride. Two barriers met their mark of 25% on average, which says little: H₂'s release from silicon was 36% too high, and SiO₂'s typical barrier for H₂O matched a value that a model only extrapolates from the growth of cracks.", "known_errors": "In 14 such reactions of small molecules, all four functionals put the top too low against CCSD(T), by 0.16 to 0.23 eV on average (12 to 18%). So their agreement doesn't bound the error, and a rate may be 10³ to 10⁴ times too high at 25 °C, though tunnelling would raise the true one. Their energies of reaction were 0.03 to 0.05 eV off (4 to 8%). At 26 bonds in films, none of them a sulphide or selenide, our second DFT code agreed in r²SCAN+rVV10 to about 0.01 eV (1 to 2%). So did a 2×2×2 mesh, but for In₂O₃ and silicon's Si–Si, where it was 0.05 to 0.08 eV higher (3 to 13%). The search can miss the molecule's lowest pose near a bond, which leaves a barrier too low. The rest is by the learned potential. In a cell twice as wide, tops moved by 0.05 eV on average (3%) and products by 0.08 eV (13%), mostly down. The choice of random bonds leaves a typical value unsure by about 0.2 eV (11% of a top, and 27% of an energy of reaction), and a lowest value depends on these cells' few most strained bonds. In eight cases of silicon's compounds with no metal, a search with twice the effort moved no lowest or median top or energy of reaction by over 0.07 eV (7% of their mean size).", "definitions": "The molecule H–Y splits across one of the film's bonds M–X, to give M–Y and X–H. Here M is Si, X is C, and Y is the molecule's F. Energies over the free gas include the strain of making room in a cell of fixed volume, which a surface would spare, and which can outweigh the bonds' own energies in a dense film or for a large molecule. The molecule reacts alone, inside the film. A second molecule, a surface, a charge or a radical can lower the barrier greatly. Other reactions, as where H goes to an atom that isn't bonded to M, weren't searched, and may be easier or end lower. These products too may lie lower once they have moved further apart. The top is the path's highest saddle, and the barrier counts from the lowest minimum found before it, which is usually the intact molecule near the bond or bound to M. Its way through the film to that minimum isn't included, and may be the slower step. The potential also proposed other forms of the molecule and of the products near the path's two ends, and the ways between those and the path weren't followed. The energy of reaction is that of the products' lowest form found. Where the film relaxed lower once the gas was taken away, energies count from that. Rates are for one bond, by harmonic transition-state theory, with no tunnelling or back reaction. Only the molecule, M, X and X's own H vibrate, none more softly than 60 cm⁻¹. A prefactor goes with the barrier as given, and so holds the zero-point term. The rate at 1 bar is the rate once there times the chance that a molecule is there, in equilibrium with an ideal gas, and free energies have each gas at 1 bar. The film needn't last at these temperatures.", "search": "The cells have 396 such bonds. The potential searched 24 at random, and 24 more whose tops or products were their cell's lowest in a quicker look at the rest. At the random ones it found a saddle at 18, the molecule splitting at another bond first at 2, other bonds reacting too or instead at 2, the molecule falling apart once it was put there at 1 and products that didn't last at 1. Those counts aren't DFT's.", "summary_eV": {"the lowest top over the free gas": {"r²SCAN+rVV10": 0.51, "r²SCAN": 0.66, "rev-vdW-DF2": 0.54, "PBE0-D3(BJ)": 0.68}, "the barrier at the bond with the lowest top": {"r²SCAN+rVV10": 0.94, "r²SCAN": 0.93, "rev-vdW-DF2": 0.89, "PBE0-D3(BJ)": 1.01}, "the lowest energy of reaction": {"r²SCAN+rVV10": -2.15, "r²SCAN": -2.03, "rev-vdW-DF2": -1.9, "PBE0-D3(BJ)": -1.96}, "a typical top over the free gas": {"r²SCAN+rVV10": 1.91, "r²SCAN": 2.07, "rev-vdW-DF2": 1.89, "PBE0-D3(BJ)": 2.08, "note": "It's over 3 bonds. A doubt at one of them: The path's stretches weren't all joined by saddles' own descents, so it may have a further hump. A doubt at one of them: The path's stretches weren't all joined by saddles' own descents, so it may have a further hump."}, "a typical barrier": {"r²SCAN+rVV10": 1.97, "r²SCAN": 1.98, "rev-vdW-DF2": 1.83, "PBE0-D3(BJ)": 2.05, "note": "It's over 3 bonds. A doubt at one of them: The path's stretches weren't all joined by saddles' own descents, so it may have a further hump. A doubt at one of them: The path's stretches weren't all joined by saddles' own descents, so it may have a further hump."}, "a typical energy of reaction": {"r²SCAN+rVV10": -0.3, "r²SCAN": -0.15, "rev-vdW-DF2": -0.11, "PBE0-D3(BJ)": -0.12, "note": "It's over 3 bonds."}}, "methods_agree_on": {"the sign of the lowest energy of reaction": true, "the sign of a typical energy of reaction": true, "the order of the bonds' tops": false, "the order of their energies of reaction": true}, "bonds": [{"cell": 1, "atoms_M_and_X": [11, 46], "chosen_for": "a low top", "outcome": "The path has one saddle. The barrier counts from another minimum of the molecule's, which lies 0.17 eV under the path's start.", "over_the_free_gas_and_the_bare_film_eV": {"before the top": {"r²SCAN+rVV10": -0.5, "r²SCAN": -0.33, "rev-vdW-DF2": -0.43, "PBE0-D3(BJ)": -0.37}, "top": {"r²SCAN+rVV10": 0.54, "r²SCAN": 0.7, "rev-vdW-DF2": 0.54, "PBE0-D3(BJ)": 0.72}, "products": {"r²SCAN+rVV10": -1.15, "r²SCAN": -1.01, "rev-vdW-DF2": -0.93, "PBE0-D3(BJ)": -1.01}}, "barrier_eV": {"r²SCAN+rVV10": 1.04, "r²SCAN": 1.04, "rev-vdW-DF2": 0.97, "PBE0-D3(BJ)": 1.09}, "r²SCAN+rVV10": {"zero-point_energies_to_add_eV": {"before the top": 0.05, "top": -0.01, "products": 0.13}, "top's_imaginary_wavenumber_with_the_rest_of_the_film_held_per_cm": 169, "bare_film": {"M's_neighbours_Å": "C 1.85, C 1.86, C 1.89, C 1.90", "X's_neighbours_Å": "Si 1.88, Si 1.90, Si 1.91, Si 1.94", "angles_at_X_from_M_degrees": [84, 104, 136], "distances_Å": {"M–X": 1.9}, "Bader_charges": {"M": 2.78, "X": -2.71}, "gap_at_Γ_eV": {"r²SCAN+rVV10": 3.16, "PBE0-D3(BJ)": 4.57}}, "before the top": {"distances_Å": {"M–X": 1.9, "M–Y": 3.37, "Y–H": 0.96, "X–H": 4.33}, "Bader_charges": {"M": 2.78, "X": -2.7, "Y": -0.79, "H": 0.71}, "Y's_neighbours_Å": "H 0.96", "gap_at_Γ_eV": {"r²SCAN+rVV10": 3.15, "PBE0-D3(BJ)": 4.57}}, "top": {"distances_Å": {"M–X": 2.12, "M–Y": 2.2, "Y–H": 1.41, "X–H": 1.2}, "Bader_charges": {"M": 2.78, "X": -2.42, "Y": -0.8, "H": 0.34}, "gap_at_Γ_eV": {"r²SCAN+rVV10": 3.12, "PBE0-D3(BJ)": 4.52}}, "products": {"distances_Å": {"M–X": 3.04, "M–Y": 1.66, "Y–H": 1.95, "X–H": 1.09}, "Bader_charges": {"M": 2.89, "X": -2.08, "Y": -0.88, "H": 0.02}, "Y's_neighbours_Å": "Si 1.66", "gap_at_Γ_eV": {"r²SCAN+rVV10": 3.17, "PBE0-D3(BJ)": 4.6}}, "atoms_about_M_at_the_top_Å": "Si(M) 0.00 0.00 0.00; C 1.00 -1.20 -0.98; C 0.43 1.76 -0.38; H(H) -1.81 0.12 -0.58; C 0.32 -0.59 1.79; C(X) -2.04 -0.13 0.57; F(Y) -1.18 0.17 -1.85; H 1.43 1.76 -0.82; H 2.03 -1.15 -0.61; H 0.96 -0.90 -2.03; H -0.24 2.10 -1.17; H 0.68 -2.25 -0.91; H 1.25 -1.17 1.88; Si -1.34 -1.55 1.68; Si -2.37 1.51 1.61; H -2.16 2.36 -0.64; H -2.22 -1.56 -1.88; H -0.41 -2.36 -2.89; Si -3.67 -0.81 -0.21; C -2.89 2.57 0.15; H 0.80 1.69 -3.43; C -3.12 -2.08 -1.52", "rates": {"25 °C": {"log10_prefactor_per_s": 12.9, "log10_rate_once_there_per_s": -4.8, "log10_rate_at_1_bar_per_s": -4.8, "its_range_over_the_methods": [-6.3, -3.7], "free_energy_of_reaction_eV": -0.61}, "400 °C": {"log10_prefactor_per_s": 12.2, "log10_rate_once_there_per_s": 4.4, "log10_rate_at_1_bar_per_s": 1.5, "its_range_over_the_methods": [0.2, 1.5], "free_energy_of_reaction_eV": -0.01}, "900 °C": {"log10_prefactor_per_s": 12.0, "log10_rate_once_there_per_s": 7.5, "log10_rate_at_1_bar_per_s": 3.3, "its_range_over_the_methods": [2.5, 3.3], "free_energy_of_reaction_eV": 0.77}}}}, {"cell": 2, "atoms_M_and_X": [2, 70], "chosen_for": "low products", "outcome": "The path has one saddle.", "over_the_free_gas_and_the_bare_film_eV": {"before the top": {"r²SCAN+rVV10": -0.32, "r²SCAN": -0.16, "rev-vdW-DF2": -0.21, "PBE0-D3(BJ)": -0.21}, "top": {"r²SCAN+rVV10": 1.13, "r²SCAN": 1.29, "rev-vdW-DF2": 1.14, "PBE0-D3(BJ)": 1.32}, "products": {"r²SCAN+rVV10": -2.15, "r²SCAN": -2.03, "rev-vdW-DF2": -1.9, "PBE0-D3(BJ)": -1.96}}, "barrier_eV": {"r²SCAN+rVV10": 1.45, "r²SCAN": 1.45, "rev-vdW-DF2": 1.35, "PBE0-D3(BJ)": 1.53}, "r²SCAN+rVV10": {"zero-point_energies_to_add_eV": {"before the top": 0.06, "top": -0.07, "products": 0.13}, "top's_imaginary_wavenumber_with_the_rest_of_the_film_held_per_cm": 809, "bare_film": {"M's_neighbours_Å": "H 1.47, C 1.89, C 1.90, C 1.91", "X's_neighbours_Å": "H 1.10, Si 1.89, Si 1.91, Si 1.96", "angles_at_X_from_M_degrees": [101, 103, 131], "distances_Å": {"M–X": 1.91}, "Bader_charges": {"M": 2.72, "X": -2.05}, "gap_at_Γ_eV": {"r²SCAN+rVV10": 3.07, "PBE0-D3(BJ)": 4.47}}, "before the top": {"distances_Å": {"M–X": 1.92, "M–Y": 3.79, "Y–H": 0.96, "X–H": 4.26}, "Bader_charges": {"M": 2.72, "X": -2.02, "Y": -0.78, "H": 0.71}, "Y's_neighbours_Å": "H 0.96", "gap_at_Γ_eV": {"r²SCAN+rVV10": 3.1, "PBE0-D3(BJ)": 4.48}}, "top": {"distances_Å": {"M–X": 2.34, "M–Y": 2.09, "Y–H": 1.15, "X–H": 1.41}, "Bader_charges": {"M": 2.67, "X": -1.85, "Y": -0.8, "H": 0.52}, "gap_at_Γ_eV": {"r²SCAN+rVV10": 3.05, "PBE0-D3(BJ)": 4.45}}, "products": {"distances_Å": {"M–X": 3.53, "M–Y": 1.62, "Y–H": 2.32, "X–H": 1.09}, "Bader_charges": {"M": 2.88, "X": -1.45, "Y": -0.87, "H": 0.03}, "Y's_neighbours_Å": "Si 1.62", "gap_at_Γ_eV": {"r²SCAN+rVV10": 3.07, "PBE0-D3(BJ)": 4.46}}, "atoms_about_M_at_the_top_Å": "Si(M) 0.00 0.00 0.00; H -0.45 0.93 1.04; C -1.65 -0.51 -0.66; C 0.77 -1.38 1.04; H(H) 0.95 1.18 -1.26; F(Y) -0.03 1.76 -1.13; H -2.19 -0.71 0.28; C(X) 1.85 0.10 -1.43; H -2.12 0.38 -1.10; H 1.78 0.91 1.44; H 0.66 -2.34 0.53; H 1.85 -1.22 1.16; H 0.77 2.31 1.19; H -1.45 -0.81 2.43; H 1.65 0.57 -2.41; Si 1.70 -1.69 -2.08; H -0.22 0.38 -3.38; Si 3.74 0.62 -1.19; H 1.51 3.70 -0.92; H -1.98 3.65 -0.91; H -0.06 4.00 -2.42; Si 2.83 3.43 -1.53", "rates": {"25 °C": {"log10_prefactor_per_s": 14.5, "log10_rate_once_there_per_s": -10.0, "log10_rate_at_1_bar_per_s": -12.1, "its_range_over_the_methods": [-15.4, -12.1], "free_energy_of_reaction_eV": -1.61}, "400 °C": {"log10_prefactor_per_s": 13.4, "log10_rate_once_there_per_s": 2.5, "log10_rate_at_1_bar_per_s": -2.2, "its_range_over_the_methods": [-3.6, -2.2], "free_energy_of_reaction_eV": -1.04}, "900 °C": {"log10_prefactor_per_s": 13.0, "log10_rate_once_there_per_s": 6.8, "log10_rate_at_1_bar_per_s": 1.3, "its_range_over_the_methods": [0.5, 1.3], "free_energy_of_reaction_eV": -0.28}}}}, {"cell": 2, "atoms_M_and_X": [4, 77], "chosen_for": "being typical", "outcome": "The path has 2 saddles.", "over_the_free_gas_and_the_bare_film_eV": {"before the top": {"r²SCAN+rVV10": 0.4, "r²SCAN": 0.56, "rev-vdW-DF2": 0.54, "PBE0-D3(BJ)": 0.48}, "top": {"r²SCAN+rVV10": 1.96, "r²SCAN": 2.13, "rev-vdW-DF2": 1.92, "PBE0-D3(BJ)": 2.13}, "products": {"r²SCAN+rVV10": -0.16, "r²SCAN": 0.0, "rev-vdW-DF2": 0.07, "PBE0-D3(BJ)": -0.04}}, "barrier_eV": {"r²SCAN+rVV10": 1.56, "r²SCAN": 1.56, "rev-vdW-DF2": 1.38, "PBE0-D3(BJ)": 1.65}, "r²SCAN+rVV10": {"zero-point_energies_to_add_eV": {"before the top": 0.07, "top": 0.06, "products": 0.16}, "top's_imaginary_wavenumber_with_the_rest_of_the_film_held_per_cm": 218, "each_step's_start,_saddle_and_end_over_the_path's_start,_at_the_search's_settings,_eV": [[0.0, 1.2, 0.69], [0.69, 1.52, -0.56]], "bare_film": {"M's_neighbours_Å": "C 1.89, C 1.92, C 1.93, C 2.03", "X's_neighbours_Å": "H 1.10, H 1.10, Si 1.89, Si 1.92", "angles_at_X_from_M_degrees": [103, 109, 120], "distances_Å": {"M–X": 1.92}, "Bader_charges": {"M": 2.67, "X": -1.38}, "gap_at_Γ_eV": {"r²SCAN+rVV10": 3.07, "PBE0-D3(BJ)": 4.47}}, "before the top": {"distances_Å": {"M–X": 1.93, "M–Y": 3.24, "Y–H": 0.99, "X–H": 2.66}, "Bader_charges": {"M": 2.65, "X": -1.4, "Y": -0.8, "H": 0.66}, "Y's_neighbours_Å": "H 0.99", "gap_at_Γ_eV": {"r²SCAN+rVV10": 3.01, "PBE0-D3(BJ)": 4.43}}, "top": {"distances_Å": {"M–X": 2.91, "M–Y": 2.34, "Y–H": 2.2, "X–H": 1.08}, "Bader_charges": {"M": 2.57, "X": -0.71, "Y": -0.83, "H": 0.04}, "gap_at_Γ_eV": {"r²SCAN+rVV10": 2.16, "PBE0-D3(BJ)": 3.56}}, "products": {"distances_Å": {"M–X": 3.68, "M–Y": 1.62, "Y–H": 2.69, "X–H": 1.09}, "Bader_charges": {"M": 2.85, "X": -0.62, "Y": -0.88, "H": -0.02}, "Y's_neighbours_Å": "Si 1.62", "gap_at_Γ_eV": {"r²SCAN+rVV10": 2.84, "PBE0-D3(BJ)": 4.26}}, "atoms_about_M_at_the_top_Å": "Si(M) 0.00 0.00 0.00; C 0.87 1.45 -0.59; C 0.91 -1.32 0.94; C -1.20 -0.69 -1.40; H -1.82 0.15 0.90; F(Y) 0.35 1.60 1.67; Si 0.60 -2.80 -0.21; C(X) -2.19 0.70 1.78; H(H) -1.85 1.72 1.69; Si 2.19 2.02 0.64; H -2.33 2.27 -0.24; H -2.80 -1.48 0.93; H 0.60 0.95 3.33; C 2.94 0.75 1.81; H -3.28 0.64 1.66; H 2.44 0.83 2.78; Si -1.67 -0.08 3.41; H 2.14 3.40 1.16; C -0.08 0.83 4.17; H -0.63 4.24 0.65; H -1.95 3.05 2.80; H 0.73 3.92 2.76; H -3.12 4.11 1.24; C -2.15 3.01 3.88", "rates": {"25 °C": {"log10_prefactor_per_s": 13.0, "log10_rate_once_there_per_s": -13.3, "log10_rate_at_1_bar_per_s": -28.4, "its_range_over_the_methods": [-31.2, -27.7], "free_energy_of_reaction_eV": 0.42}, "400 °C": {"log10_prefactor_per_s": 13.2, "log10_rate_once_there_per_s": 1.5, "log10_rate_at_1_bar_per_s": -9.4, "its_range_over_the_methods": [-10.7, -9.1], "free_energy_of_reaction_eV": 1.0}, "900 °C": {"log10_prefactor_per_s": 13.2, "log10_rate_once_there_per_s": 6.5, "log10_rate_at_1_bar_per_s": -2.9, "its_range_over_the_methods": [-3.6, -2.8], "free_energy_of_reaction_eV": 1.77}}}}, {"cell": 2, "atoms_M_and_X": [26, 44], "chosen_for": "being typical", "outcome": "The path has 2 saddles. The products' lowest form is 0.22 eV under the path's own end.", "over_the_free_gas_and_the_bare_film_eV": {"before the top": {"r²SCAN+rVV10": -0.14, "r²SCAN": 0.0, "rev-vdW-DF2": -0.03, "PBE0-D3(BJ)": -0.06}, "top": {"r²SCAN+rVV10": 1.89, "r²SCAN": 2.05, "rev-vdW-DF2": 1.99, "PBE0-D3(BJ)": 1.97}, "products": {"r²SCAN+rVV10": -0.81, "r²SCAN": -0.67, "rev-vdW-DF2": -0.58, "PBE0-D3(BJ)": -0.61}}, "barrier_eV": {"r²SCAN+rVV10": 2.03, "r²SCAN": 2.04, "rev-vdW-DF2": 2.02, "PBE0-D3(BJ)": 2.02}, "r²SCAN+rVV10": {"zero-point_energies_to_add_eV": {"before the top": 0.05, "top": -0.01, "products": 0.12}, "top's_imaginary_wavenumber_with_the_rest_of_the_film_held_per_cm": 326, "each_step's_start,_saddle_and_end_over_the_path's_start,_at_the_search's_settings,_eV": [[0.0, 1.98, -1.01], [1.08, 1.59, -0.47]], "bare_film": {"M's_neighbours_Å": "H 1.49, C 1.88, C 1.89, C 1.95", "X's_neighbours_Å": "Si 1.92, Si 1.92, Si 1.95, Si 2.02", "angles_at_X_from_M_degrees": [108, 109, 110], "distances_Å": {"M–X": 1.95}, "Bader_charges": {"M": 2.7, "X": -2.62}, "gap_at_Γ_eV": {"r²SCAN+rVV10": 3.07, "PBE0-D3(BJ)": 4.47}}, "before the top": {"distances_Å": {"M–X": 1.93, "M–Y": 3.69, "Y–H": 0.96, "X–H": 3.81}, "Bader_charges": {"M": 2.72, "X": -2.62, "Y": -0.77, "H": 0.69}, "Y's_neighbours_Å": "H 0.96", "gap_at_Γ_eV": {"r²SCAN+rVV10": 3.07, "PBE0-D3(BJ)": 4.46}}, "top": {"distances_Å": {"M–X": 1.96, "M–Y": 2.7, "Y–H": 1.21, "X–H": 1.24}, "Bader_charges": {"M": 2.71, "X": -2.45, "Y": -0.79, "H": 0.45}, "gap_at_Γ_eV": {"r²SCAN+rVV10": 2.92, "PBE0-D3(BJ)": 4.3}}, "products": {"distances_Å": {"M–X": 3.41, "M–Y": 1.62, "Y–H": 2.02, "X–H": 1.09}, "Bader_charges": {"M": 2.87, "X": -2.02, "Y": -0.88, "H": 0.03}, "Y's_neighbours_Å": "Si 1.62", "gap_at_Γ_eV": {"r²SCAN+rVV10": 3.09, "PBE0-D3(BJ)": 4.46}}, "atoms_about_M_at_the_top_Å": "Si(M) 0.00 0.00 0.00; H 0.80 -1.18 0.42; C 0.68 0.47 -1.66; C 0.27 1.42 1.22; C(X) -1.86 -0.61 -0.19; H(H) -1.70 -1.38 0.76; F(Y) -1.21 -1.56 1.84; H 0.54 -0.66 2.69; Si 0.83 -1.18 -2.55; Si -0.90 2.78 0.52; Si -0.60 1.50 -2.51; C -1.86 2.07 -1.13; Si 0.03 0.67 2.97; Si -2.96 0.49 -1.21; H -0.07 -3.24 0.21; Si -1.99 -2.35 -1.03; Si -2.69 0.05 1.82; H -3.30 1.25 1.21; C -1.07 -3.64 0.00; C -1.79 0.70 3.33; H -1.55 -3.77 0.98; H -4.26 0.68 -0.52; H -2.08 -2.70 2.92; H -3.95 -2.01 1.87; C -4.14 -1.02 2.28; C -1.86 -2.49 3.96; Si -2.11 -0.75 4.59", "rates": {"25 °C": {"log10_prefactor_per_s": 13.2, "log10_rate_once_there_per_s": -21.1, "log10_rate_at_1_bar_per_s": -26.3, "its_range_over_the_methods": [-28.9, -26.3], "free_energy_of_reaction_eV": -0.27}, "400 °C": {"log10_prefactor_per_s": 12.5, "log10_rate_once_there_per_s": -2.7, "log10_rate_at_1_bar_per_s": -8.8, "its_range_over_the_methods": [-10.0, -8.8], "free_energy_of_reaction_eV": 0.33}, "900 °C": {"log10_prefactor_per_s": 12.2, "log10_rate_once_there_per_s": 3.5, "log10_rate_at_1_bar_per_s": -2.8, "its_range_over_the_methods": [-3.5, -2.8], "free_energy_of_reaction_eV": 1.11}}}, "doubts": ["Some of these results are doubtful; see the notes after them."], "notes_on_the_results": {"doubts": ["The path's stretches weren't all joined by saddles' own descents, so it may have a further hump."]}}, {"cell": 3, "atoms_M_and_X": [7, 56], "chosen_for": "a low top", "outcome": "The path has one saddle.", "over_the_free_gas_and_the_bare_film_eV": {"before the top": {"r²SCAN+rVV10": -0.43, "r²SCAN": -0.27, "rev-vdW-DF2": -0.35, "PBE0-D3(BJ)": -0.32}, "top": {"r²SCAN+rVV10": 0.51, "r²SCAN": 0.66, "rev-vdW-DF2": 0.54, "PBE0-D3(BJ)": 0.68}, "products": {"r²SCAN+rVV10": 0.16, "r²SCAN": 0.29, "rev-vdW-DF2": 0.32, "PBE0-D3(BJ)": 0.28}}, "barrier_eV": {"r²SCAN+rVV10": 0.94, "r²SCAN": 0.93, "rev-vdW-DF2": 0.89, "PBE0-D3(BJ)": 1.01}, "r²SCAN+rVV10": {"zero-point_energies_to_add_eV": {"before the top": 0.05, "top": -0.02, "products": 0.1}, "top's_imaginary_wavenumber_with_the_rest_of_the_film_held_per_cm": 222, "bare_film": {"M's_neighbours_Å": "C 1.88, C 1.89, C 1.90, C 1.90", "X's_neighbours_Å": "Si 1.85, Si 1.90, Si 1.90, Si 1.94", "angles_at_X_from_M_degrees": [86, 121, 122], "distances_Å": {"M–X": 1.9}, "Bader_charges": {"M": 2.72, "X": -2.68}, "gap_at_Γ_eV": {"r²SCAN+rVV10": 2.92, "PBE0-D3(BJ)": 4.32}}, "before the top": {"distances_Å": {"M–X": 1.92, "M–Y": 3.14, "Y–H": 0.97, "X–H": 1.82}, "Bader_charges": {"M": 2.72, "X": -2.68, "Y": -0.8, "H": 0.7}, "Y's_neighbours_Å": "H 0.97", "gap_at_Γ_eV": {"r²SCAN+rVV10": 2.92, "PBE0-D3(BJ)": 4.32}}, "top": {"distances_Å": {"M–X": 2.1, "M–Y": 2.11, "Y–H": 1.35, "X–H": 1.2}, "Bader_charges": {"M": 2.77, "X": -2.49, "Y": -0.8, "H": 0.38}, "gap_at_Γ_eV": {"r²SCAN+rVV10": 2.9, "PBE0-D3(BJ)": 4.3}}, "products": {"distances_Å": {"M–X": 2.63, "M–Y": 1.71, "Y–H": 1.59, "X–H": 1.08}, "Bader_charges": {"M": 2.86, "X": -2.12, "Y": -0.87, "H": 0.04}, "Y's_neighbours_Å": "Si 1.71", "gap_at_Γ_eV": {"r²SCAN+rVV10": 2.81, "PBE0-D3(BJ)": 4.21}}, "atoms_about_M_at_the_top_Å": "Si(M) 0.00 0.00 0.00; C -0.14 0.88 1.64; C 1.71 -0.75 -0.25; H(H) -0.26 1.13 -1.52; C -1.48 -1.21 0.15; C(X) -0.59 0.09 -2.01; F(Y) 0.38 1.97 -0.67; H -1.16 1.27 1.77; H 0.53 1.75 1.67; Si -1.41 -1.63 -1.71; Si 2.83 0.60 -1.03; H -2.41 2.19 -0.49; Si 0.73 0.11 -3.33; C -3.03 1.37 -0.87; Si -2.38 0.63 -2.46; H 2.39 2.62 0.37; C 2.18 1.16 -2.74; C 3.27 2.07 0.04; H 1.90 2.21 -2.64; C 1.38 -1.65 -3.36; C -3.07 -1.10 -2.48", "rates": {"25 °C": {"log10_prefactor_per_s": 13.5, "log10_rate_once_there_per_s": -2.5, "log10_rate_at_1_bar_per_s": -2.8, "its_range_over_the_methods": [-5.5, -2.8], "free_energy_of_reaction_eV": 0.68}, "400 °C": {"log10_prefactor_per_s": 12.8, "log10_rate_once_there_per_s": 5.7, "log10_rate_at_1_bar_per_s": 1.9, "its_range_over_the_methods": [0.6, 1.9], "free_energy_of_reaction_eV": 1.26}, "900 °C": {"log10_prefactor_per_s": 12.6, "log10_rate_once_there_per_s": 8.5, "log10_rate_at_1_bar_per_s": 3.5, "its_range_over_the_methods": [2.8, 3.5], "free_energy_of_reaction_eV": 2.01}}}}, {"cell": 3, "atoms_M_and_X": [30, 75], "chosen_for": "being typical", "outcome": "The path has 2 saddles. The barrier counts from another minimum of the molecule's, which lies 0.11 eV under the path's start. That minimum was found close by in another search, which may not be among these runs.", "over_the_free_gas_and_the_bare_film_eV": {"before the top": {"r²SCAN+rVV10": -0.43, "r²SCAN": -0.27, "rev-vdW-DF2": -0.35, "PBE0-D3(BJ)": -0.32}, "top": {"r²SCAN+rVV10": 1.87, "r²SCAN": 2.05, "rev-vdW-DF2": 1.76, "PBE0-D3(BJ)": 2.14}, "products": {"r²SCAN+rVV10": 0.07, "r²SCAN": 0.22, "rev-vdW-DF2": 0.18, "PBE0-D3(BJ)": 0.28}}, "barrier_eV": {"r²SCAN+rVV10": 2.31, "r²SCAN": 2.32, "rev-vdW-DF2": 2.11, "PBE0-D3(BJ)": 2.47}, "r²SCAN+rVV10": {"zero-point_energies_to_add_eV": {"before the top": 0.06, "top": 0.05, "products": 0.12}, "top's_imaginary_wavenumber_with_the_rest_of_the_film_held_per_cm": 113, "each_step's_start,_saddle_and_end_over_the_path's_start,_at_the_search's_settings,_eV": [[0.0, 1.78, 1.32], [1.28, 2.14, 0.36]], "bare_film": {"M's_neighbours_Å": "C 1.84, C 1.89, C 1.91, C 1.91", "X's_neighbours_Å": "H 1.10, H 1.10, Si 1.84, Si 1.89", "angles_at_X_from_M_degrees": [105, 107, 115], "distances_Å": {"M–X": 1.89}, "Bader_charges": {"M": 2.75, "X": -1.4}, "gap_at_Γ_eV": {"r²SCAN+rVV10": 2.92, "PBE0-D3(BJ)": 4.32}}, "before the top": {"distances_Å": {"M–X": 1.88, "M–Y": 4.57, "Y–H": 0.97, "X–H": 3.89}, "Bader_charges": {"M": 2.75, "X": -1.46, "Y": -0.8, "H": 0.7}, "Y's_neighbours_Å": "H 0.97", "gap_at_Γ_eV": {"r²SCAN+rVV10": 2.92, "PBE0-D3(BJ)": 4.32}}, "top": {"distances_Å": {"M–X": 2.87, "M–Y": 2.13, "Y–H": 2.13, "X–H": 1.09}, "Bader_charges": {"M": 2.64, "X": -0.76, "Y": -0.83, "H": 0.09}, "gap_at_Γ_eV": {"r²SCAN+rVV10": 2.49, "PBE0-D3(BJ)": 3.88}}, "products": {"distances_Å": {"M–X": 3.87, "M–Y": 1.64, "Y–H": 3.46, "X–H": 1.1}, "Bader_charges": {"M": 2.86, "X": -0.61, "Y": -0.9, "H": -0.04}, "Y's_neighbours_Å": "Si 1.64", "gap_at_Γ_eV": {"r²SCAN+rVV10": 2.83, "PBE0-D3(BJ)": 4.24}}, "atoms_about_M_at_the_top_Å": "Si(M) 0.00 0.00 0.00; C -1.06 -1.48 0.11; C 1.05 0.93 1.22; C -0.93 0.98 -1.37; F(Y) 1.19 -1.46 1.01; H 0.89 -1.37 -1.46; H -0.49 -2.40 0.06; H -1.84 -1.49 -0.66; H -1.87 0.84 1.61; C(X) 1.98 -1.33 -1.60; Si 0.77 -0.05 2.92; H(H) 2.42 -1.79 -0.71; Si 3.04 0.86 0.81; Si 2.85 0.24 -2.14; C -0.76 -1.47 3.20; H 2.12 -2.02 -2.44; C 2.63 -0.33 3.28; Si 3.68 -1.03 1.78; H 1.24 -3.25 2.61; H 3.46 -2.40 1.28; H 0.70 -2.68 -3.47; C 3.97 -0.48 -3.44; H 4.11 -1.54 -3.18; H 4.61 -3.77 -0.27", "rates": {"25 °C": {"log10_prefactor_per_s": 12.6, "log10_rate_once_there_per_s": -26.4, "log10_rate_at_1_bar_per_s": -26.9, "its_range_over_the_methods": [-31.2, -24.8], "free_energy_of_reaction_eV": 0.6}, "400 °C": {"log10_prefactor_per_s": 12.7, "log10_rate_once_there_per_s": -4.6, "log10_rate_at_1_bar_per_s": -8.6, "its_range_over_the_methods": [-10.6, -7.7], "free_energy_of_reaction_eV": 1.15}, "900 °C": {"log10_prefactor_per_s": 12.7, "log10_rate_once_there_per_s": 2.8, "log10_rate_at_1_bar_per_s": -2.3, "its_range_over_the_methods": [-3.5, -1.8], "free_energy_of_reaction_eV": 1.88}}}, "doubts": ["Some of these results are doubtful; see the notes after them."], "notes_on_the_results": {"doubts": ["The path's stretches weren't all joined by saddles' own descents, so it may have a further hump."]}}], "run_times": ["r²SCAN+rVV10 relaxation of the film alone, in VASP, 3 runs (144 atoms): 176 to 213 s each on 16 vCPUs (AMD EPYC, Intel Xeon).", "a search for the reaction's paths with the learned potential PET-MAD and D3(BJ), 3 runs (146 atoms): 4,511 to 6,896 s each on 8 vCPUs (AMD EPYC).", "r²SCAN+rVV10 search for the saddle and its two sides, in VASP, with the learned potential PET-MAD choosing the steps, 6 runs (146 atoms): 1,311 to 7,274 s each on 16 vCPUs (AMD EPYC, Intel Xeon).", "r²SCAN+rVV10 relaxation of the products, in VASP, with the learned potential PET-MAD choosing the steps, 6 runs (146 atoms): 158 to 429 s each on 16 vCPUs (AMD EPYC, Intel Xeon).", "single points in r²SCAN+rVV10, then rev-vdW-DF2, then r²SCAN, then PBE0-D3(BJ), in VASP, 22 runs (2 to 146 atoms): 238 to 1,294 s each on 16 vCPUs (AMD EPYC, Intel Xeon).", "r²SCAN+rVV10 vibrations of the reacting atoms, by finite differences, in VASP, 24 runs (144 to 146 atoms): 544 to 1,876 s each on 16 vCPUs (AMD EPYC, Intel Xeon).", "r²SCAN+rVV10 single points with no spin, opposed spins and as a triplet, in VASP, 12 runs (146 atoms): 325 to 689 s each on 16 vCPUs (AMD EPYC, Intel Xeon).", "r²SCAN+rVV10 relaxation of the film once the gas is taken out, in VASP, with the learned potential PET-MAD choosing the steps, 6 runs (144 atoms): 135 to 277 s each on 16 vCPUs (AMD EPYC, Intel Xeon).", "r²SCAN+rVV10 relaxation and vibrations of the free gas, in VASP (2 atoms): 341 s on 16 vCPUs (Intel Xeon)."]}